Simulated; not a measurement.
{"series": "Reductive elimination of H–SMe from MH2(SMe), in the gas", "what_changes": "the central atom, M", "about": "These values are gathered from the members' own records, and the series may have further members that aren't given here. A pair of members is compared in the methods that have both. The methods disagree on it if two put it in opposite orders, each by more than any stated margin, and it's otherwise too close to tell if one is within that margin. Signs are counted likewise. A percentage is null where the mean size is within the margin. Agreement between methods doesn't show that they're right.", "quantities": [{"quantity": "the reaction's enthalpy at 298 K, in kJ/mol", "methods_and_checks": ["Single points, in Gaussian bases, on PBE0-D3(BJ) structures, with shared vibrational and spin–orbit terms. CCSD(T) is in a triple-zeta basis, with MP2's correction to quadruple zeta. A member may never have been made. The check that follows covers only the members that are marked as within it. On 16 measured enthalpies of reductive elimination (of H2, CH4, SiH4 or a halogen, mostly from groups 13 and 14), ωB97M-V is off by a mean of 11 kJ/mol (3.7%), and passes the marks that were set beforehand."], "members": [{"member": "BH2(SMe)", "note": "The DFT code warned of the saddle in ωB97M-V (changed spin), so that method's value is less sure. Its own record has more doubts.", "ωB97M-V": 451.1, "PBE0-D3(BJ)": 477.2, "r²SCAN-D4": 479.6, "ωB97M(2)": 457.1, "CCSD(T)": 433.7}, {"member": "AlH2(SMe)", "note": "The DFT code warned of the saddle in ωB97M-V (changed spin), so that method's value is less sure. Its own record has more doubts.", "ωB97M-V": 217.1, "PBE0-D3(BJ)": 229.1, "r²SCAN-D4": 246.5, "ωB97M(2)": 219.3, "CCSD(T)": 219.1}, {"member": "GaH2(SMe)", "ωB97M-V": 146.5, "PBE0-D3(BJ)": 159.6, "r²SCAN-D4": 173.6, "ωB97M(2)": 155.4, "CCSD(T)": 148.4}, {"member": "InH2(SMe)", "ωB97M-V": 90.3, "PBE0-D3(BJ)": 92.9, "r²SCAN-D4": 101.3, "ωB97M(2)": 88.6, "CCSD(T)": 77.8}, {"member": "PH2(SMe)", "ωB97M-V": 236.6, "PBE0-D3(BJ)": 232.6, "r²SCAN-D4": 227.0, "ωB97M(2)": 229.8, "CCSD(T)": 220.2}, {"member": "AsH2(SMe)", "ωB97M-V": 166.3, "PBE0-D3(BJ)": 176.3, "r²SCAN-D4": 173.3, "ωB97M(2)": 173.5, "CCSD(T)": 164.6}, {"member": "SbH2(SMe)", "ωB97M-V": 128.8, "PBE0-D3(BJ)": 137.1, "r²SCAN-D4": 131.9, "ωB97M(2)": 133.5, "CCSD(T)": 126.9}, {"member": "BiH2(SMe)", "note": "BiH has a degenerate ground state, whose spin–orbit lowering (about 30 kJ/mol to first order) is treated only roughly, and may be missed in part or wholly. Every method shares that error.", "ωB97M-V": 48.5, "PBE0-D3(BJ)": 59.3, "r²SCAN-D4": 53.5, "ωB97M(2)": 51.2, "CCSD(T)": 49.2}], "agreement": {"margin": 4.0, "all methods": {"on_each_member's_sign": {"agree": 8, "disagree": 0}, "on_each_pair's_order": {"agree": 26, "disagree": 1, "too_close_to_tell": 1}}, "PBE0-D3(BJ) against ωB97M-V": {"on_each_member's_sign": {"agree": 8, "disagree": 0}, "on_each_pair's_order": {"agree": 27, "disagree": 0, "too_close_to_tell": 1}, "mean_difference": 9.86, "mean_absolute_difference_as_percent_of_the_mean_size": 5.9, "mean_absolute_difference_in_changes_between_members_as_percent_of_their_mean_size": 7.2}, "r²SCAN-D4 against ωB97M-V": {"on_each_member's_sign": {"agree": 8, "disagree": 0}, "on_each_pair's_order": {"agree": 26, "disagree": 1, "too_close_to_tell": 1}, "mean_difference": 12.7, "mean_absolute_difference_as_percent_of_the_mean_size": 8.1, "mean_absolute_difference_in_changes_between_members_as_percent_of_their_mean_size": 12.3}, "ωB97M(2) against ωB97M-V": {"on_each_member's_sign": {"agree": 8, "disagree": 0}, "on_each_pair's_order": {"agree": 28, "disagree": 0}, "mean_difference": 2.9, "mean_absolute_difference_as_percent_of_the_mean_size": 2.7, "mean_absolute_difference_in_changes_between_members_as_percent_of_their_mean_size": 4.4}, "CCSD(T) against ωB97M-V": {"on_each_member's_sign": {"agree": 8, "disagree": 0}, "on_each_pair's_order": {"agree": 27, "disagree": 0, "too_close_to_tell": 1}, "mean_difference": -5.66, "mean_absolute_difference_as_percent_of_the_mean_size": 3.7, "mean_absolute_difference_in_changes_between_members_as_percent_of_their_mean_size": 7.0}}}, {"quantity": "the saddle point's enthalpy over the separate reactants at 298 K, in kJ/mol", "methods_and_checks": ["Single points, in Gaussian bases, on PBE0-D3(BJ) structures, with shared vibrational and spin–orbit terms. CCSD(T) is in a triple-zeta basis, with MP2's correction to quadruple zeta. A member may never have been made. The check that follows covers only the members that are marked as within it. A check on 9 measured activation energies (of β-hydride elimination from alkyls of B, Al and Ga, and of the decay of SiH4, Si2H6 and GeH4) missed its marks, as only 5 gave a saddle in PBE0. With ωB97M-V added for such saddles, 9 of the same cases give one, and ωB97M-V is off by a mean of 10 kJ/mol (6.3%), and most on Si2H6, whose saddle lies under its products. Its changes between like molecules are 83% off, and too few are clear for a verdict."], "members": [{"member": "BH2(SMe)", "note": "In enthalpy the saddle lies below the separate products, so parting those takes more than this barrier. The DFT code warned of the saddle in ωB97M-V (changed spin), so that method's value is less sure. The DFT code warned of the saddle in ωB97M(2) (changed spin), so that method's value is less sure. The DFT code warned of the saddle in r²SCAN-D4 (changed spin), so that method's value is less sure. Its own record has more doubts.", "ωB97M-V": 414.3, "PBE0-D3(BJ)": 407.7, "r²SCAN-D4": 401.1, "ωB97M(2)": 422.2, "CCSD(T)": 410.7}, {"member": "AlH2(SMe)", "note": "The DFT code warned of the saddle in ωB97M-V (changed spin), so that method's value is less sure. The DFT code warned of the saddle in ωB97M(2) (changed spin), so that method's value is less sure. The DFT code warned of the saddle in r²SCAN-D4 (changed spin, unstable start), so that method's value is less sure.", "ωB97M-V": 268.9, "PBE0-D3(BJ)": 246.9, "r²SCAN-D4": 243.3, "ωB97M(2)": 272.8, "CCSD(T)": 259.1}, {"member": "GaH2(SMe)", "ωB97M-V": 227.3, "PBE0-D3(BJ)": 209.3, "r²SCAN-D4": 202.6, "ωB97M(2)": 231.6, "CCSD(T)": 220.0}, {"member": "InH2(SMe)", "ωB97M-V": 195.5, "PBE0-D3(BJ)": 173.3, "r²SCAN-D4": 164.3, "ωB97M(2)": 194.3, "CCSD(T)": 180.4}, {"member": "PH2(SMe)", "note": "The saddle is a singlet, and leads to products of that spin or to their complex. Reaching the triplet product needs a change of spin, and a saddle in that spin may lie lower. In enthalpy the saddle lies below the separate products, so parting those takes more than this barrier.", "ωB97M-V": 224.8, "PBE0-D3(BJ)": 214.5, "r²SCAN-D4": 210.8, "ωB97M(2)": 226.5, "CCSD(T)": 222.3}, {"member": "AsH2(SMe)", "note": "The saddle is a singlet, and leads to products of that spin or to their complex. Reaching the triplet product needs a change of spin, and a saddle in that spin may lie lower.", "ωB97M-V": 180.4, "PBE0-D3(BJ)": 175.1, "r²SCAN-D4": 174.3, "ωB97M(2)": 182.1, "CCSD(T)": 179.4}, {"member": "SbH2(SMe)", "note": "The saddle is a singlet, and leads to products of that spin or to their complex. Reaching the triplet product needs a change of spin, and a saddle in that spin may lie lower.", "ωB97M-V": 158.7, "PBE0-D3(BJ)": 146.9, "r²SCAN-D4": 143.3, "ωB97M(2)": 157.4, "CCSD(T)": 153.2}, {"member": "BiH2(SMe)", "note": "The saddle is a singlet, and leads to products of that spin or to their complex. Reaching the triplet product needs a change of spin, and a saddle in that spin may lie lower. BiH has a degenerate ground state, whose spin–orbit lowering (about 30 kJ/mol to first order) is treated only roughly, and may be missed in part or wholly. Every method shares that error.", "ωB97M-V": 122.1, "PBE0-D3(BJ)": 109.9, "r²SCAN-D4": 106.6, "ωB97M(2)": 119.2, "CCSD(T)": 114.7}], "agreement": {"margin": 4.0, "all methods": {"on_each_member's_sign": {"agree": 8, "disagree": 0}, "on_each_pair's_order": {"agree": 26, "disagree": 2}}, "PBE0-D3(BJ) against ωB97M-V": {"on_each_member's_sign": {"agree": 8, "disagree": 0}, "on_each_pair's_order": {"agree": 26, "disagree": 0, "too_close_to_tell": 2}, "mean_difference": -13.5, "mean_absolute_difference_as_percent_of_the_mean_size": 6.0, "mean_absolute_difference_in_changes_between_members_as_percent_of_their_mean_size": 7.9}, "r²SCAN-D4 against ωB97M-V": {"on_each_member's_sign": {"agree": 8, "disagree": 0}, "on_each_pair's_order": {"agree": 26, "disagree": 1, "too_close_to_tell": 1}, "mean_difference": -18.2, "mean_absolute_difference_as_percent_of_the_mean_size": 8.1, "mean_absolute_difference_in_changes_between_members_as_percent_of_their_mean_size": 9.8}, "ωB97M(2) against ωB97M-V": {"on_each_member's_sign": {"agree": 8, "disagree": 0}, "on_each_pair's_order": {"agree": 27, "disagree": 0, "too_close_to_tell": 1}, "mean_difference": 1.76, "mean_absolute_difference_as_percent_of_the_mean_size": 1.4, "mean_absolute_difference_in_changes_between_members_as_percent_of_their_mean_size": 4.3}, "CCSD(T) against ωB97M-V": {"on_each_member's_sign": {"agree": 8, "disagree": 0}, "on_each_pair's_order": {"agree": 26, "disagree": 0, "too_close_to_tell": 2}, "mean_difference": -6.52, "mean_absolute_difference_as_percent_of_the_mean_size": 2.9, "mean_absolute_difference_in_changes_between_members_as_percent_of_their_mean_size": 5.4}}}]}